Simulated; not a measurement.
{"subject": "ZnO with Tl on 6.25% of the Zn sites (2.6×10²¹ cm⁻³)", "series": ["Dopants on 6.25% of the Zn sites of ZnO (2.6×10²¹ cm⁻³)", "Tl on Zn in ZnO"], "host": {"name": "ZnO", "space_group": "P6_3mc", "conventional_vectors_ang": {"a": [3.235, 0.0, 0.0], "b": [-1.618, 2.802, 0.0], "c": [0.0, 0.0, 5.212]}, "about": "Its lattice was relaxed beforehand in our DFT code, with r²SCAN.", "conduction_edge_at": "Γ", "valence_edge_at": "Γ"}, "cell": {"about": "One neutral dopant in a periodic cell with the undoped lattice, so the dopants form an ordered array, all of them substitutional, with no pairs, clusters or compensating defects. It doesn't show whether so much can be dissolved, or how much of it would be active in a real sample. In particular, one neutral dopant can't form a negative DX centre by taking another's electron.", "formula": "Zn15O16Tl", "nearest_dopants_apart_ang": 6.5, "vectors_ang": [[6.471, 0.0, 0.0], [3.235, 5.604, 0.0], [0.0, 0.0, 10.423]]}, "structure": {"method": "r²SCAN in VASP 6.6.1 (our patched build), on a k-mesh of 4×4×4, shifted off Γ, with our own optimiser. PBEsol first relaxed 6 starts with no symmetry in a cell of 72 atoms: the dopant on its site, with its neighbours moved out or in, with a bond broken in either of two ways, and shaken. r²SCAN then relaxed the lowest few there, each with the symmetry that it nearly had, and the best once more with no symmetry and a bond stretched. The lowest, and up to three others that might be lower at this concentration, were then relaxed in this cell. A form with less symmetry is taken only if it's lower by about 0.03 eV. In r²SCAN, a dopant whose valence differs from the replaced atom's began with a moment, and unless one is given lost it, or was lower without it. A hybrid's own relaxation, which wasn't run, might trap a carrier that this leaves free.", "site": "Zn site, beside 4 O", "point_group": "3m", "keeps_the_site's_symmetry": true, "dopant's_move_ang": 0.1, "bonds_ang": ["O 2.194", "O 2.194", "O 2.194", "O 2.249"], "the_replaced_atom's_bonds_ang": ["O 1.971", "O 1.971", "O 1.971", "O 1.978"], "atoms_near_the_dopant_ang": ["Tl 0.000 0.000 0.000", "O -1.755 -1.013 -0.842", "O 0.000 2.026 -0.842", "O 1.754 -1.013 -0.842", "O 0.000 0.000 2.249", "Zn -1.669 -0.963 2.595", "Zn 0.000 1.927 2.595", "Zn 1.669 -0.963 2.595"]}, "lattice_strain": {"method": "r²SCAN in VASP 6.6.1 (our patched build): the doped cell's stress, less the undoped cell's and corrected for the plane waves' cutoff and the forces left on its atoms, over the host's stiffness. This is the strain that would free the cell, to first order, averaged over the dopant's orientations. It includes the free carriers' own effect. The bands below are at the undoped lattice, and the gap's further change is the undoped host's under this strain, in r²SCAN.", "known_error": "Against measured lattices, for 17 dopants in Si, Ge, diamond, GaAs, GaSb and two oxides, the median error in the strain over the dopants' density was 0.25 Å³, or 9%, with every sign right, which passed our check. In those oxides, Nb's in SrTiO₃ was 1% too large, and Sn's in In₂O₃ 37% too small. It has no layered host.", "mean_linear_strain_percent": 1.073, "by_axis_percent": {"across c": 0.906, "along c": 1.409}, "linear_strain_over_the_dopants'_density_ang3": 4.06, "gap's_further_change_eV": -0.054}, "bands": {"method": "Each method is a self-consistent run in VASP 6.6.1 (our patched build) on the structure above, with a Gaussian smearing of 0.08 eV and no spin–orbit coupling. Our own script unfolds its orbitals by projecting them on the host's Bloch states. A doped cell's band edge is where most of the weight of the host's edge state has gone, so the dopant's own states may lie in the gap beyond it. Where the dopant splits degenerate states, an edge or valley is the mean of those that fold onto one k-point of the cell. Changes are from the same cell with no dopant, and an edge's own shift is against the mean potential at the cores of the host's atoms beyond the dopant's neighbours. A share on an atom is that of the weight within all the atoms' spheres. Carriers count as free where over half of their orbital (or 35%, if that gives a whole number of them) lies on the host's few states nearest the edge, or nearly all on its nearest dozen, and the edge itself holds some. Two filled orbitals that share one such state evenly count as one. The plane waves reach 430 eV, with the PAW files O_GW, Tl_d_GW and Zn_GW. The undoped host's Fermi surface for that many carriers comes from fine k-meshes of its primitive cell, in the same method, at 0 K, and gives the rigid bands' values. The unfolded band's shift and slope at one pair of k-points then give the values with the dopant, and those with the same carriers in a uniform background in its place. Those points lie away from the array's Bragg planes, on HSE06's surface for the nearest of 0.5, 1, 2 or 3 carriers in the cell. An ordered array also slows an orbital just by mixing in the host's states that it folds nearby, as a random alloy wouldn't. So the slope is divided by that which the same mixture of up to 14 of the nearest would have in the rigid bands. The Fermi level and the edges keep the array's repulsion between those states, except among nearly level ones, whose mean is taken. The optical mass is ne²/ε₀ωp², with ωp unscreened, so a measured plasma edge lies lower by about √ε∞. It has no enhancement by phonons. None of these functionals has the carriers' dynamical screening, which narrows a real doped crystal's gap, and only the hybrid has part of their exchange. The absorption edge is the lowest vertical transition that the carriers don't block, whether or not it's allowed, with no excitons or band tails. The band that holds no carriers is taken to shift as its edge does. Levels are from the doped cell's valence edge, and their ranges are over the k-points that were run. The dopant's own are the states with over a quarter of their weight on it, within the energies that were looked at. For these levels, an edge that isn't well defined is taken as the undoped cell's, aligned by the potential at the cores, or, in a cell with no free carriers or partly filled band, as its lowest empty level, if that is higher.", "known_error": "The masses missed our check against measured plasma energies: for 10 pairs of host and dopant, HSE06's median error was 32%, and the meta-GGAs' 19 to 34%. In HSE06, Mo in In₂O₃ got no mass, and counts as a miss. P in Ge was within 1%, Sn in In₂O₃ about 10% too light, C in GaAs 45% too heavy, and Nb in SrTiO₃ 65% too light. Two labs' masses for Al in ZnO themselves differ by a factor of 1.8. The rise of the absorption edge, or of the Fermi level over the valence edge, missed our check: for 10 donors in oxides and GaN, HSE06's was always above the measured one, by a median of 0.24 eV, or 82%, and the meta-GGAs' by 0.23 to 0.29 eV. It had the right order in 39 of the 41 pairs of one lab's samples that differ by over 0.05 eV. The gap's narrowing by carriers missed our check: for Si in β-Ga₂O₃ and Zn in GaAs, HSE06 gave only about 12% of that inferred from measurements, and the meta-GGAs about 5%. Which of a dopant's carriers are bound, and its own levels, weren't checked against measurements, and one dopant in a cell can't be a mixture of charge states. Mo on 6.25% of In₂O₃'s In sites has no free electrons here in HSE06, though measured Mo-doped films have 2 to 5×10²⁰ cm⁻³. In our tests on F in ZnO and Al in Si, a cutoff of 620 eV with finer grids moved the meta-GGAs' change of gap, Fermi level and mass by at most 1%. For Al in 54 atoms of Si, a finer k-mesh moved HSE06's by 3%, 1% and under 1%. The array's shape matters. For 147 dopants in two shapes of cell, scaled to one concentration, r²SCAN's change of gap differed by a median of 0.012 eV (28% of it), and for one in ten by over 0.04 eV, or more than its own size. Between two shapes of cell, for 120 donors and acceptors in r²SCAN, the dopant's effect on the Fermi level differed by a median of 0.006 eV (2% of its depth), and for one in ten by over 0.04 eV (9%). Its effect on the mass differed by under 4% of the mass for nine in ten.", "HSE06, a screened hybrid": {"k_mesh": "3×3×3, through Γ", "spin": "It was started with a moment, and the array's moments are all parallel. An edge's level is the two spins' mean.", "outcome": "The dopant mixes so strongly with the host's conduction band that its electrons are neither clearly free nor clearly bound, so they are given no number, Fermi level or mass.", "moment_bohr_magnetons": {"in_the_dopant's_sphere": 0.2, "in_its_neighbours'": 0.38}, "undoped_gap_eV": 2.514, "conduction_edge": {"note": "It isn't well defined, since the dopant spreads its weight over levels that lie well apart.", "split_in_the_majority_spin_between": [{"shift_eV": -1.299, "weight_percent": 70}, {"shift_eV": 1.372, "weight_percent": 27}]}, "valence_edge": {"shift_eV": 0.013, "weight_kept_percent": 88, "on_the_dopant_percent": 0.6, "minority_spin_over_majority_eV": 0.048}, "impurity_bands_in_the_gap": [{"spin": "majority", "range_at_its_few_k_points_eV": [1.2, 2.67], "on_the_dopant_percent": 35, "on_its_neighbours_percent": 45, "can_hold_electrons": 1}], "energies_looked_at_eV": [-1.1, 6.0], "notes": ["Its k-mesh is too coarse to give a wide band's mean level or filling, and may part one such band into several entries."]}, "r²SCAN, a meta-GGA": {"k_mesh": "6×6×6, shifted off Γ", "spin": "It was started with a moment, and lost it.", "outcome": "Each dopant gives 1 free electron to the host's conduction band, or 2.6×10²¹ cm⁻³.", "undoped_gap_eV": 1.232, "gap_change_eV": -0.691, "conduction_edge": {"shift_eV": -0.675, "weight_kept_percent": 80, "on_the_dopant_percent": 20.0, "split_between": [{"shift_eV": -0.675, "weight_percent": 80}, {"shift_eV": 1.545, "weight_percent": 17}]}, "valence_edge": {"shift_eV": 0.016, "weight_kept_percent": 88, "on_the_dopant_percent": 0.3}, "free_electrons": {"undoped_in_a_uniform_background": {"gap_change_eV": -0.057, "fermi_level_above_the_conduction_edge_eV": 1.785, "absorption_edge's_rise_eV": 1.954, "optical_mass_in_electron_masses": 0.583, "unscreened_plasma_energy_eV": 2.5}, "undoped_with_rigid_bands": {"fermi_level_above_the_conduction_edge_eV": 1.769, "absorption_edge's_rise_eV": 1.994, "optical_mass_in_electron_masses": 0.584, "optical_mass_by_axis": {"across c": 0.592, "along c": 0.57}, "unscreened_plasma_energy_eV": 2.5, "states_at_the_fermi_level_per_eV_cm3": 3.3e+21}, "rigid_bands'_change_with_spin_orbit_coupling": {"fermi_level's_depth_eV": 0.0, "optical_mass_percent": 0}}, "dopant's_own_levels": [{"shell": "s", "lies": "in the conduction band", "mean_eV": 1.85, "range_eV": [1.36, 2.12], "filled_percent": 37, "on_the_dopant_percent": 32}], "energies_looked_at_eV": [-1.2, 4.0], "notes": ["We couldn't follow the unfolded band at the sampled k-points, where the dopant mixes strongly with it or another band crosses it, so it's given no Fermi level or mass.", "It may also have a state with a moment, as another method does. Their energies weren't compared."]}, "TASK, a meta-GGA made for band gaps": {"k_mesh": "6×6×6, shifted off Γ", "spin": "It was started with a moment, and the array's moments are all parallel. An edge's level is the two spins' mean.", "outcome": "The dopant mixes so strongly with the host's conduction band that its electrons are neither clearly free nor clearly bound, so they are given no number, Fermi level or mass.", "undoped_gap_eV": 2.068, "conduction_edge": {"note": "It isn't well defined, since the dopant spreads its weight over levels that lie well apart.", "split_in_the_majority_spin_between": [{"shift_eV": -1.166, "weight_percent": 65}, {"shift_eV": 1.214, "weight_percent": 31}]}, "valence_edge": {"shift_eV": 0.026, "weight_kept_percent": 88, "on_the_dopant_percent": 0.4, "minority_spin_over_majority_eV": 0.026}, "impurity_bands_in_the_gap": [{"spin": "majority", "mean_eV": 1.8, "range_eV": [0.88, 2.11], "filled_percent": 79, "on_the_dopant_percent": 34, "on_its_neighbours_percent": 48, "can_hold_electrons": 1}], "dopant's_own_levels": [{"shell": "s", "lies": "in the gap", "spin": "majority", "mean_eV": 1.82, "range_eV": [0.91, 2.11], "filled_percent": 78, "on_the_dopant_percent": 35}, {"shell": "s", "lies": "in the conduction band", "spin": "minority", "mean_eV": 2.28, "range_eV": [1.23, 2.62], "filled_percent": 17, "on_the_dopant_percent": 34}], "energies_looked_at_eV": [-1.2, 5.5]}, "LAK, a meta-GGA made for gaps and bonding": {"k_mesh": "6×6×6, shifted off Γ", "spin": "It was started with a moment, and lost it.", "outcome": "Each dopant gives 1 free electron to the host's conduction band, or 2.6×10²¹ cm⁻³.", "undoped_gap_eV": 1.464, "gap_change_eV": -0.754, "conduction_edge": {"shift_eV": -0.736, "weight_kept_percent": 78, "on_the_dopant_percent": 23.0, "split_between": [{"shift_eV": -0.736, "weight_percent": 78}, {"shift_eV": 1.487, "weight_percent": 19}]}, "valence_edge": {"shift_eV": 0.019, "weight_kept_percent": 87, "on_the_dopant_percent": 0.3}, "free_electrons": {"undoped_in_a_uniform_background": {"gap_change_eV": -0.026, "fermi_level_above_the_conduction_edge_eV": 1.746, "absorption_edge's_rise_eV": 1.945, "optical_mass_in_electron_masses": 0.578, "unscreened_plasma_energy_eV": 2.51}, "undoped_with_rigid_bands": {"fermi_level_above_the_conduction_edge_eV": 1.737, "absorption_edge's_rise_eV": 1.962, "optical_mass_in_electron_masses": 0.579, "optical_mass_by_axis": {"across c": 0.585, "along c": 0.567}, "unscreened_plasma_energy_eV": 2.51, "states_at_the_fermi_level_per_eV_cm3": 3.3e+21}}, "dopant's_own_levels": [{"shell": "s", "lies": "in the conduction band", "mean_eV": 1.94, "range_eV": [1.25, 2.21], "filled_percent": 38, "on_the_dopant_percent": 33}], "energies_looked_at_eV": [-1.2, 4.2], "notes": ["We couldn't follow the unfolded band at the sampled k-points, where the dopant mixes strongly with it or another band crosses it, so it's given no Fermi level or mass.", "It may also have a state with a moment, as another method does. Their energies weren't compared."]}}, "run_times": ["PBEsol relaxation of a doped cell in VASP, 6 runs (72 atoms): 428 to 1,010 s each on 8 vCPUs (AMD EPYC).", "r²SCAN relaxation of a doped cell in VASP, 2 runs (72 atoms): 1,855 to 5,820 s each on 32 vCPUs (AMD EPYC).", "r²SCAN relaxation of a doped cell in VASP, 2 runs (32 atoms): 468 to 1,404 s each on 16 vCPUs (AMD EPYC).", "r²SCAN bands of the doped cell in VASP, 2 runs (32 atoms): 641 to 938 s each on 32 vCPUs (AMD EPYC, Intel Xeon).", "r²SCAN stress of the doped cell in VASP (32 atoms): 1,488 s on 32 vCPUs (AMD EPYC).", "r²SCAN stress of the undoped cell in VASP (32 atoms): 1,227 s on 16 vCPUs (AMD EPYC).", "r²SCAN bands of the undoped cell in VASP (32 atoms): 494 s on 16 vCPUs (AMD EPYC).", "r²SCAN bands of the undoped cell with carriers in a uniform background in VASP (32 atoms): 445 s on 16 vCPUs (AMD EPYC).", "TASK bands of the doped cell in VASP (32 atoms): 1,277 s on 32 vCPUs (AMD EPYC).", "TASK bands of the undoped cell in VASP (32 atoms): 482 s on 16 vCPUs (AMD EPYC).", "TASK bands of the undoped cell with carriers in a uniform background in VASP (32 atoms): 405 s on 16 vCPUs (Intel Xeon).", "LAK bands of the doped cell in VASP (32 atoms): 1,681 s on 32 vCPUs (AMD EPYC).", "LAK bands of the undoped cell in VASP (32 atoms): 256 s on 16 vCPUs (AMD EPYC).", "LAK bands of the undoped cell with carriers in a uniform background in VASP (32 atoms): 278 s on 16 vCPUs (AMD EPYC).", "HSE06 bands of the doped cell in VASP (32 atoms): 6,671 s on 32 vCPUs (AMD EPYC).", "HSE06 bands of the undoped cell in VASP (32 atoms): 2,194 s on 32 vCPUs (Intel Xeon).", "HSE06 bands of the undoped cell with carriers in a uniform background in VASP (32 atoms): 1,983 s on 32 vCPUs (AMD EPYC)."]}